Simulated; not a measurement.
{"formula": "NaBS2", "space_group": "R-3c", "property": "point defect", "of": {"defect": "Si on B's site"}, "method": {"name": "HSE06 supercell at one k-point, with the atoms held where r²SCAN left them after a search in PBEsol, and corrected for its size", "program": "VASP 6.6.1, with our DFT code for the band gap and the permittivities, and pydefect 0.10.1 for the correction"}, "notes": ["Charges from +1 to −1 were calculated, in a supercell of 48 atoms whose images lie 10.0 Å apart. There, at one mean-value k-point, away from Γ, VASP relaxed eleven defect structures with PBEsol, and then, with r²SCAN, the best at each charge that the defect held. A relaxation stops, often at its first step in the second functional, once it is predicted to gain under 4 meV more in the first or 8 meV in the second, and that gain is counted. One that runs out of steps may have up to 50 meV left. The size correction (after Kumagai and Oba) uses a static permittivity of 7.4 to 9.5 by axis.", "Only the nearest neighbours are listed, so longer bonds may be left out.", "The remaining notes are on the crystal's structure and ground state.", "The gap in r²SCAN is typically 20 to 30% too narrow, by our tests."], "caution": "Some of these results are doubtful; see the notes after them.", "values": {"host_band_gap_eV": 3.5, "stable_charges": [1, 0, -1], "transition_levels": [{"charges": "+1/0", "above_valence_band_eV": 1.95, "below_conduction_band_eV": 1.55}, {"charges": "0/-1", "above_valence_band_eV": 2.13, "below_conduction_band_eV": 1.36}]}, "structure": {"cell": {"a": 15.09, "c": 7.475}, "sites": [["Na", "18e", 0.4624, 0, 0.25], ["B", "18e", 0.1182, 0, 0.25], ["S", "18e", 0.2354, 0, 0.25], ["S", "18e", 0.8764, 0, 0.25]], "relaxed_in": "r²SCAN", "starting_structure": "a measured one from the Crystallography Open Database"}, "ground_state": {"method": "r²SCAN", "program": "our DFT code", "energy_above_hull_meV_per_atom": 3, "magnetic_order": "none"}, "notes_on_the_results": {"notes": ["VASP then ran HSE06 on three of the defect's structures and on the perfect cell, with the atoms held. Those are the states that were stable in r²SCAN or might become so, and the hybrid hasn't tested any other charge. The valence-band top is the perfect cell's highest level, moved by r²SCAN's step from its k-point to the true top, and the gap of 3.5 eV is HSE06's by our DFT code.", "As the Fermi level rises through the gap, the defect's charge goes from +1 to 0, then −1. (+1/0) lies 1.95 eV above the valence-band top and 1.55 eV below the conduction-band bottom. (0/−1) lies 2.13 eV above the valence-band top and 1.36 eV below the conduction-band bottom.", "Counting from the valence-band top, the study from r²SCAN's energies, in the same gap, has (+1/0) at 1.86 eV; (0/−1) at 2.20 eV.", "At a charge of +1, it has 4 S at 2.01 to 2.37 Å, where B had 3 S at 1.77 to 1.83 Å, and lies 0.7 Å off the site, and one S atom has moved 0.7 Å towards the defect's site. At a charge of 0, with one unpaired electron and 49% of the atoms' spin on one Si, it has 3 S at 2.04 to 2.14 Å, where B had 3 S at 1.77 to 1.83 Å, and lies 0.5 Å off the site. At a charge of −1, it has 3 S at 2.16 to 2.26 Å, where B had 3 S at 1.77 to 1.83 Å, and lies 0.8 Å off the site.", "The charge 0 is stable by only 0.09 eV, which is within this method's error, so it may not be stable at all. HSE06 often makes so wide a gap too narrow, by a few tenths of an eV or, in the widest, by over 2 eV, so levels may lie further from one edge or both than is given, and one just inside the true gap may be missed."], "on_the_method": {"known_error": "Twenty donors' levels were 0.13 eV from measured ones on average, but the eight deeper than 0.1 eV were 0.3 off and the worst 1.2."}}, "run_times": {"this_property": ["Our DFT code, r²SCAN single point (24 atoms, 3×3×3 k-mesh): 10 s on 4 vCPUs (Intel Xeon).", "Our DFT code, HSE06 single point with band energies (24 atoms, 3×3×3 k-mesh, bands at 2 k-points): 94 s on 16 vCPUs (Intel Xeon).", "Our DFT code, r²SCAN single point with band energies (24 atoms, 54 k-points, bands at 4 k-points): 15 s on 4 vCPUs (Intel Xeon).", "Our DFT code, r²SCAN DFPT Γ-point phonons, permittivity and Born charges with their ground state (24 atoms, 32 k-points, further k-points of its own for the field's response): 1.8 min on 16 vCPUs (Intel Xeon).", "pydefect, finite-size charge corrections, 12 runs: 3 to 4 s each on 4 vCPUs (AMD EPYC), summing to 37 s.", "Its runs, timed or not, include those on the perfect crystal, and the semilocal search for the defect's structures."]}}